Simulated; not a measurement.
{"formula": "Cs2LiYbAt6", "space_group": "Fm-3m", "property": "electric field gradients and quadrupole couplings", "method": {"name": "r²SCAN+rVV10", "program": "dft", "known_error": "In our tests on 74 crystals, none a known magnet or with a U, 83 quadrupole couplings lay typically 10% from the measured ones, but small ones can be far off, and in four salts with nearly degenerate d orbitals Fe's Mössbauer splittings were mostly 1.6 to 3 times too large."}, "notes": ["The gradients are for atoms at rest. Vzz is the tensor's principal value of largest size. A coupling is the size of eQVzz/h, for the isotope's tabulated quadrupole moment Q (Stone, IAEA, INDC(NDS)-0833, 2021).", "Spin–orbit coupling is left out, which can move the gradients at and beside Yb and At. In our tests it moved some heavy elements' by next to nothing, and Bi's in Bi₂Se₃ by over half.", "We haven't compared a gradient at At with measurement, so the known error doesn't cover it.", "The remaining notes are on the crystal's structure and ground state.", "Nearly all the compounds of At from which the hull is built are copies of like elements' compounds, so a missing competing phase is likelier than usual.", "r²SCAN binds trivalent Yb too weakly, by about 0.6 eV for each Yb atom beyond its usual error, and divalent YbCl₂ by 0.4, in our tests against measurement. It also puts Yb's filled 4f levels too high, which narrows the gap of a compound of divalent Yb or closes it. Spin–orbit coupling, left out unless a result names it, is strong in At. In our r²SCAN tests it raised four astatides' formation energies by 0.2 eV per At atom, lowered KAtF₄'s by as much, and narrowed the astatides' gaps by up to 0.9 eV.", "r²SCAN+rVV10 can give a metal moments that are too large, or that the real one lacks, and can choose the wrong order."], "caution": "Some of these results are doubtful; see the notes after them.", "values": {"sites": {"Cs": {"Vzz_1e21_V_per_m2": 0.02}, "Li": {"Vzz_1e21_V_per_m2": 0.01}, "Yb": {"Vzz_1e21_V_per_m2": null}, "At": {"Vzz_1e21_V_per_m2": 27.4, "asymmetry": 0.0, "Vzz_axis": "along ⟨100⟩ (along its bonds to Li and Yb)"}}}, "structure": {"cell": {"a": 12.148}, "sites": [["Cs", "8c", 0.25, 0.25, 0.25], ["Li", "4a", 0, 0, 0], ["Yb", "4b", 0.5, 0.5, 0.5], ["At", "24e", 0.2462, 0, 0]], "relaxed_in": "r²SCAN+rVV10", "starting_structure": "a guess, made by putting other elements into another crystal's structure, with its cell estimated from like compounds, by learned potentials and a fit to DFT's volumes"}, "ground_state": {"method": "r²SCAN+rVV10", "program": "dft", "energy_above_hull_meV_per_atom": 17, "magnetic_order": "antiferromagnetic", "kind_of_order_is_decided_in_this_method": false}, "notes_on_the_results": {"notes": ["In 10²¹ V/m², Vzz comes out as +12.4 (asymmetry 0.00) at Yb. That isn't given as a value, since the f shell may be partly filled, and this calculation can't be relied on for which of its orbitals are filled.", "At At, a coarser mesh of k-points changes the gradient by 24%.", "Among the atoms of At, Vzz lies along 3 different directions.", "By Löwdin's projections, At's p orbital along the axis of Vzz holds 1.73 electrons, and the two across it 1.79 each on average. These counts move charge from anions to cations, so they compare only between sites with like neighbours, and to about 0.03 electron. In our tests an imbalance of under 0.2 electron followed the gradient poorly.", "At Cs and Li, a coarser mesh of k-points may change the gradient by up to a quarter, or by 0.04 × 10²¹ V/m² where it is small.", "At Cs the asymmetry comes out as 0.00, and 133Cs's coupling and highest NQR line as 0.0018 and 0.0004 MHz. Only Vzz is given as a value, and it shows only that the gradient is near zero, since in a metal so small a one may be mostly the k-mesh's noise.", "At Li the asymmetry comes out as 0.00, and 7Li's coupling and highest NQR line as 0.0085 and 0.0043 MHz. Only Vzz is given as a value, and it shows only that the gradient is near zero, since in a metal so small a one may be mostly the k-mesh's noise.", "The gradients are those of the magnetic state, whose order, uneven filling of the orbitals or slight distortion can give a site a gradient or an asymmetry that the structure's symmetry forbids. Where it makes a site's atoms differ, the largest is given. Vzz runs from +21.4 to +27.4 at At. An NQR line leaves out the hyperfine field of that order, which would split it.", "The remaining notes are on the crystal's structure and ground state.", "One compound that might be among its lowest competing phases, Yb₆At₁₃ (structure by analogy, space group P-1, with 38 atoms in its primitive cell), went uncalculated, so the energy above the hull may be too low.", "The magnetic order is undecided, since the states that were compared may fill their orbitals differently.", "In its magnetic order, a distortion shifts atoms by up to 0.01 Å, which is averaged out in the structure that is given.", "A further run with spin–orbit coupling ended with markedly other moments than the ground state's, which may or may not be the coupling's doing."]}, "run_times": {"this_property": ["r²SCAN+rVV10 single point with electric field gradients, 2 runs (20 atoms, spin-polarised): 2.9 min (96 k-points) and 20 min (216 k-points) on 32 vCPUs (Intel Xeon).", "r²SCAN+rVV10 single point (20 atoms, 96 k-points, spin-polarised): 3.5 min on 32 vCPUs (Intel Xeon).", "Together these used 14 vCPU-hours."]}}